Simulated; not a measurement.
{"formula": "La2CuSi2", "space_group": "C2/m", "property": "electric field gradients and quadrupole couplings", "method": {"name": "r²SCAN", "program": "dft", "known_error": "In our tests on 74 crystals, none a known magnet or with a U, 83 quadrupole couplings lay typically 10% from the measured ones, but small ones can be far off, and in four salts with nearly degenerate d orbitals Fe's Mössbauer splittings were mostly 1.6 to 3 times too large."}, "notes": ["The gradients are for atoms at rest. Vzz is the tensor's principal value of largest size. A coupling is the size of eQVzz/h, for the isotope's tabulated quadrupole moment Q (Stone, IAEA, INDC(NDS)-0833, 2021). A site's number counts its element's sites in the structure's order.", "The gradients are those of the magnetic state, whose order, uneven filling of the orbitals or slight distortion can give a site a gradient or an asymmetry that the structure's symmetry forbids. Where it makes a site's atoms differ, the largest is given. An NQR line leaves out the hyperfine field of that order, which would split it."], "caution": "Some of these results are doubtful; see the notes after them.", "structure": {"cell": {"a": 11.263, "b": 4.281, "c": 10.833, "beta": 118.07}, "sites": [["La", "4i", 0.116, 0, 0.4136], ["La", "4i", 0.2867, 0, 0.8513], ["Cu", "4i", 0.451, 0, 0.187], ["Si", "4i", 0.0348, 0, 0.9111], ["Si", "4i", 0.4015, 0, 0.3843]], "relaxed_in": "r²SCAN", "starting_structure": "a calculated one from the Alexandria database"}, "values": {"sites": {"La1": {"Vzz_1e21_V_per_m2": -12.7, "asymmetry": 0.73, "isotope": "139La", "quadrupole_coupling_size_MHz": 63.2, "highest_NQR_line_MHz": 12.8}, "La2": {"Vzz_1e21_V_per_m2": 4.41, "asymmetry": 0.68, "isotope": "139La", "quadrupole_coupling_size_MHz": 22.0, "highest_NQR_line_MHz": 4.48}, "Cu": {"Vzz_1e21_V_per_m2": 6.12, "asymmetry": 0.12, "Vzz_axis": "at 89° to its shortest bond (to Si)", "isotope": "63Cu", "quadrupole_coupling_size_MHz": 32.6, "highest_NQR_line_MHz": 16.3}, "Si1": {"Vzz_1e21_V_per_m2": 1.67, "asymmetry": 0.56}, "Si2": {"Vzz_1e21_V_per_m2": 2.9, "asymmetry": 0.23}}}, "ground_state": {"method": "r²SCAN", "program": "dft", "energy_above_hull_meV_per_atom": 25, "magnetic_order": "antiferromagnetic"}, "notes_on_the_results": {"notes": ["By Löwdin's projections, Cu's d orbitals hold 9.68 electrons, and dxy + dx²−y² − (dxz + dyz)/2 − dz² is −0.05, with z along the axis of Vzz. These counts move charge from anions to cations, so they compare only between sites with like neighbours, and to about 0.03 electron. A positive imbalance makes Vzz more positive, but uneven p orbitals, which aren't counted, often outweigh it.", "At La1, La2, Si1 and Si2, a coarser mesh of k-points may change the gradient by up to a quarter, or by 0.04 × 10²¹ V/m² where it is small.", "The remaining notes are on the crystal's structure and ground state.", "Each spin is spread over several atoms or lies between them. The spin density's absolute value adds up to 0.58 μB per formula unit, and the moments within atomic spheres, without their signs, to 0.12. The state that counts as parallel spins has a net moment of 0.67 μB per formula unit. DFT often gives a metal weak moments that the real one lacks, so this one's may not be real."]}, "run_times": {"this_property": ["r²SCAN single point with electric field gradients, 2 runs (10 atoms, spin-polarised): 12 min (1,920 k-points) and 13 min (960 k-points) on 16 vCPUs (Intel Xeon).", "r²SCAN single point with electric field gradients (10 atoms, 1,920 k-points, spin-polarised): 27 min on 32 vCPUs (Intel Xeon).", "r²SCAN single point with electric field gradients (10 atoms, 960 k-points, spin-polarised): 24 min on 4 vCPUs (Intel Xeon).", "r²SCAN single point (10 atoms, 480 k-points, spin-polarised): 18 min on 4 vCPUs (Intel Xeon).", "r²SCAN single point (10 atoms, 480 k-points, spin-polarised): 13 min on 16 vCPUs (Intel Xeon).", "Together these used 28 vCPU-hours."]}}